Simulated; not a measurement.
{"formula": "SrMoO3", "space_group": "P4/mmm", "property": "barrier to an atom's migration", "of": {"atom": "O", "mechanism": "interstitial", "path": "the easiest"}, "method": {"name": "a search for hops in the learned potential PET-OMat, which gave no path to be calculated in r²SCAN+U (U = 2.7 eV on Mo)", "program": "UPET 0.3.1 and ASE 3.30", "known_error": "For self-interstitials in our tests, plain r²SCAN was within 0.06 eV of the measured barrier in four pure metals, and 0.8 eV above it in platinum."}, "notes": ["Within one search, any second potential only recalculates the energies, with no atom moved, and its figures aren't given here.", "The remaining notes are on the crystal's structure and ground state.", "r²SCAN+U can choose the wrong magnetic order, or give one to a crystal that really has none.", "With a U, an order of the d orbitals can distort a crystal far more than it really does."], "caution": "Some of these results are doubtful; see the notes after them.", "structure": {"cell": {"a": 4.065, "c": 3.902}, "sites": [["Sr", "1a", 0, 0, 0], ["Mo", "1d", 0.5, 0.5, 0.5], ["O", "1c", 0.5, 0.5, 0], ["O", "2e", 0, 0.5, 0.5]], "relaxed_in": "r²SCAN+U (U = 2.7 eV on Mo)", "starting_structure": "a calculated one from the Materials Project"}, "values": {"barrier_eV": null}, "ground_state": {"method": "r²SCAN+U", "program": "dft", "energy_above_hull_meV_per_atom": 30, "magnetic_order": "antiferromagnetic"}, "notes_on_the_results": {"notes": ["No barrier is given, since the perfect crystal is unstable in the learned potential PET-OMat: relaxed from small random shifts, its atoms end up to 0.4 Å from their sites, and its energy falls by 39 meV per atom, which is too far for the search to follow hops between those sites. That rests on structures that the potential relaxed and DFT didn't.", "The remaining notes are on the crystal's structure and ground state.", "The crystal's relaxation began in space group Pm-3m with 5 atoms in the primitive cell, and didn't keep that symmetry.", "The crystal lies 30 meV per atom above another structure of this formula, one from the Materials Project in space group P-1.", "The crystal comes out as a metal with its U, which suits insulators: a U favours moments, and an order of charges or orbitals that would open a gap can be missed."]}, "run_times": {"this_property": ["The learned potential PET-OMat, relaxations and nudged elastic bands for an interstitial's hops, unfinished (81 atoms): 16 s on 16 vCPUs (AMD EPYC)."]}}